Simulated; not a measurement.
{"formula": "KC8", "space_group": "Fddd", "property": "orbital make-up of the electronic states", "method": {"name": "r²SCAN, with Löwdin's projections of the states", "program": "our DFT code", "known_error": "In our tests on 61 crystals, our DFT code and VASP agreed within 0.05 eV on a centre and 1 point on a share nine times in ten, but another choice of orbitals often changes a share by 10 to 60% of itself, and typically moves a centre by 0.1 eV, or by 0.3 for an early metal's d and 0.7 for a metal's p."}, "notes": ["Our DFT code projects the states on free atoms' orbitals, made orthogonal by Löwdin's method, and our own script averages over energy, so counts and shares are approximate.", "A shell's centre is the mean energy of the middle 80% of its filled states, over all its element's atoms, and its marks are the means around their 10% and 90% points. Its count includes its share of the bonds, so a formally empty shell has one too.", "Energies are from the Fermi level, and states are counted down to −17 eV. A shell may have gaps between its marks, so its centre is a mean and needn't be a level. Weight in a distant band can pull a mark far out, and the centre too.", "Densities of states are of both spins, and are converged to about 5%, except beside narrow peaks and in dips. Those at the Fermi level are averaged over about 0.1 eV, so beside a steep edge they take in its tail.", "The empty d shell of K isn't projected on, though those of Ca, Sr and Ba are. So the other atoms' figures take in part of that weight, and can read up to about a fifth higher than they would beside one of those three.", "The rest of the states lies in shells that aren't named, such as most elements' outer s, or in no orbital, as between the atoms. Most metals' empty p shells aren't projected on, so their neighbours' counts and shares take in part of that weight."], "values": {"filled_shells": {"K 3p": {"electrons_per_atom": 5.9, "centre_eV": -16.39, "lower_mark_eV": -16.5, "upper_mark_eV": -16.2}, "C 2p": {"electrons_per_atom": 2.9, "centre_eV": -7.97, "lower_mark_eV": -13.6, "upper_mark_eV": -3.7}}, "states_at_the_fermi_level_per_eV_per_atom": 0.2, "mean_states_per_eV_per_atom_in_ranges_from_the_fermi_level": {"−1.5 to 0 eV": 0.074, "−0.3 to 0 eV": 0.19, "0 to 0.3 eV": 0.23, "0 to 1.5 eV": 0.2}, "shares_at_the_fermi_level_percent": {"C 2p": 84, "the rest": 16}, "states_at_the_fermi_level_per_eV_per_atom_of_its_element": {"C 2p": 0.19}}, "structure": {"origin_choice": 2, "cell": {"a": 4.952, "b": 8.578, "c": 21.233}, "sites": [["K", "8a", 0.125, 0.125, 0.125], ["C", "32h", 0.1249, 0.2917, 0.5012], ["C", "32h", 0.1248, 0.2917, 1]], "relaxed_in": "r²SCAN", "starting_structure": "a calculated one from the Materials Project"}, "ground_state": {"method": "r²SCAN", "program": "our DFT code", "energy_above_hull_meV_per_atom": 0, "magnetic_order": "none"}, "notes_on_the_results": {"notes": ["Within 1.5 eV of the Fermi level the density of states, per eV and atom and averaged over about 0.1 eV, is highest (0.23) at +0.20 eV. Unaveraged, it is under 0.002, as in a gap or a very light band, from about −1.87 to −1.37 eV."]}, "run_times": {"this_property": ["Our DFT code, r²SCAN single point with density of states (18 atoms, 9×9×9 k-mesh, 16×16×16 k-mesh for the density of states): 38 s on 16 vCPUs (AMD EPYC)."]}}